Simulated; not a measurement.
{"formula": "YCu", "space_group": "Pnma", "property": "surface energy and work function", "of": {"face": "(1 0 0)", "termination": "Y, with Cu at 1.08 Å beneath it as cut"}, "method": {"name": "r²SCAN on a slab", "program": "dft", "known_error": "In our r²SCAN tests, work functions were 0.2 eV too low on average and up to 0.7 (37 faces of 16 crystals), and five elements' mean surface energies within 21% of measurement; compounds' are untested."}, "notes": ["The surface stress is rough: in our test on one face of a metal, it went from 0.8 to 1.9 N/m with the mesh and the thickness.", "The cut breaks 25.1 Y–Cu (2.86 to 3.05 Å) and 16.7 Y–Y (3.62 Å) bonds per nm², for the two new faces together.", "The slab is bare and stoichiometric. A learned potential (PET-OMat) chose its cut and starting positions, from which r²SCAN relaxed it. A reconstruction may have been missed, and no other thickness was tried."], "structure": {"cell": {"a": 7.193, "b": 4.476, "c": 5.338}, "sites": [["Y", "4c", 0.1815, 0.25, 0.133], ["Cu", "4c", 0.031, 0.25, 0.6223]], "relaxed_in": "r²SCAN", "starting_structure": "a calculated one from the Open Quantum Materials Database", "slab": {"atoms": 16, "thickness_A": 14.4, "surface_cell": {"a": 4.48, "b": 5.34, "gamma": 90.0}}}, "values": {"surface_energy_J_per_m2": 1.31, "work_function_eV": 2.58, "tensile_surface_stress_averaged_over_directions_N_per_m": 1.5, "outer_atoms_move_out_from_slab_middle_A": {"Y": -0.19}}, "ground_state": {"method": "r²SCAN", "program": "dft", "energy_above_hull_meV_per_atom": 0, "magnetic_order": "none"}, "run_times": {"this_property": ["The learned potential PET-OMat, first guess at the structure, which DFT may not use (8 atoms): 9 s on 4 vCPUs (AMD EPYC).", "The learned potential PET-OMat, screening and relaxations of candidate slabs, 3 runs (at most 112 atoms): from 33 s (1 face) to 2.7 min (14 faces) on 16 vCPUs, summing to 3.8 min.", "r²SCAN relaxation in a fixed cell, 4 runs (cell with vacuum): from 43 s (16 atoms, 63 k-points, 5 steps) to 69 s (40 atoms, 27 k-points, 5 steps) on 16 vCPUs (AMD EPYC), summing to 3.7 min.", "r²SCAN single point, 7 runs: from 15 s (8 atoms, 1,430 k-points) to 3.1 min (40 atoms, 52 k-points, cell with vacuum) on 16 vCPUs, summing to 6.9 min.", "Together these used 3.9 vCPU-hours.", "These runs were for 4 cuts of its faces together."]}}